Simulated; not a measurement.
{"formula": "Ti4C3N", "space_group": "Pm-3m", "property": "dilute substitutional solute", "of": {"solute": "Cu"}, "method": {"name": "r²SCAN supercell, relaxed in a fixed cell and corrected for its strain", "program": "dft", "known_error": "In pure non-magnetic metals, plain r²SCAN missed 22 measured heats of solution by 0.13 eV on average and up to 0.5, 32 changes of volume by 0.6 Å³ and up to 3.8, with transition metals' the worst, and 18 bindings with a vacancy by 0.07 eV and up to 0.2, and all three heats at saturation were 0.3 to 0.7 eV too high; no compound was checked."}, "notes": ["One atom of Cu took the place of one of N or C or Ti in a supercell of 72 atoms that repeats every 9.6 Å, and the atoms were relaxed in the fixed cell. Each of four unlike sites was calculated.", "No site between the atoms was calculated. Each relaxation kept its starting symmetry, so a lower form with less would have been missed. Zero-point motion and the entropy of vibrations are left out.", "Only the kinds of vacancy beside the solute were calculated, and the host's commonest may be another.", "An element's sites are numbered in the order in which the structure lists them."], "caution": "Some of these results are doubtful; see the notes after them.", "values": {"replaces": "N", "heat_of_solution_from_its_element_eV": 2.6, "chemical_potential_of_the_replaced_atom_for_that_heat_from_its_element_eV": -3.18, "heat_of_solution_at_saturation_eV": 2.6, "change_of_volume_Å3_per_solute_atom": 10.7, "strongest_binding_with_a_neighbouring_vacancy_eV": -0.9, "that_vacancy_is_of": "N"}, "structure": {"cell": {"a": 4.301}, "sites": [["Ti", "1a", 0, 0, 0], ["Ti", "3c", 0, 0.5, 0.5], ["C", "3d", 0.5, 0, 0], ["N", "1b", 0.5, 0.5, 0.5]], "relaxed_in": "r²SCAN", "starting_structure": "an ordered model of a disordered alloy, made by putting other elements into a structure from the Materials Project or the Crystallography Open Database and relaxing it with the learned potential PET-OMat"}, "ground_state": {"method": "r²SCAN", "program": "dft", "energy_above_hull_meV_per_atom": 0, "magnetic_order": "none"}, "notes_on_the_results": {"notes": ["Its heat of solution on N is 2.60 eV, counted from fcc Cu (space group Fm-3m). That is for the growth of the host that favours the solute most, with a chemical potential, counted from the element at 0 K, of −3.18 eV for N, in equilibrium with solid Ti₆C₅ from Alexandria and solid Ti₆C₃N₂ (structure by analogy). It would be 2.66 eV on C, 3.93 eV on Ti2 and 4.59 eV on Ti1, in the growth that favours each. So those differences aren't site preferences. In a growth in which the host is poorest in N, the Cu prefers the site of N to that of C by 0.07 eV. In a growth in which the host is poorest in C, the Cu prefers the site of N to that of C by 0.07 eV. In a growth in which the host is poorest in Ti, the Cu prefers the site of C to that of N by 0.02 eV. None of the compounds of Cu that were calculated would form first in that growth, so the heat at saturation is the same. The higher that is, the less dissolves.", "Relaxing moves the nearest atoms: 6 Ti by 0.22 Å outwards on average. By the cell's stress and the host's bulk modulus, each atom of Cu would swell the crystal by 10.7 Å³, or 107% of a mean atom's volume. For the fixed cell's strain, 0.09 eV has been taken off its energy there. For so large a misfit, larger cells changed the heats by up to 0.2 eV in our tests. The Cu has next to no moment.", "Its binding energy with a vacancy of N at 4.30 Å is −0.90 eV, so they repel. There the Cu, which is on N, moves 0.05 Å towards the empty site. That is counted from the solute and the vacancy in cells of their own, with every cell corrected for its strain. A lone vacancy takes −0.14 eV on N and 5.98 eV on Ti2, in the growth for which the heat of solution is given.", "With a vacancy of Ti2 at 2.15 Å, the Cu moves over half way into the empty site, and the cell lies 4.62 eV under the two apart. That can part into other defects than those two, so it isn't counted as a binding, though it may be bound."]}, "run_times": {"this_property": ["Choice of a supercell: 3 s on 16 vCPUs (AMD EPYC).", "r²SCAN single point, 14 runs: from 13 s (8 atoms, 1,944 k-points) to 4.9 min (71 atoms, 6×6×6 k-mesh) on 16 vCPUs, summing to 26 min.", "r²SCAN single point, 4 runs (72 atoms, 3×3×3 k-mesh, spin-polarised): 77 s to 31 min each on 4 vCPUs, summing to 36 min.", "r²SCAN single point, 2 runs (72 atoms, 6×6×6 k-mesh): 7 s and 8 s (spin-polarised) on one H100 GPU.", "r²SCAN single point (71 atoms, 6×6×6 k-mesh, spin-polarised): 18 min on 32 vCPUs (AMD EPYC).", "r²SCAN relaxation in a fixed cell, 4 runs (72 atoms, 3×3×3 k-mesh): from 30 s (4 steps) to 87 s (6 steps) on 4 vCPUs, summing to 3.9 min.", "r²SCAN relaxation in a fixed cell, 13 runs (3×3×3 k-mesh): from 23 s (71 atoms, 5 steps) to 3.6 min (71 atoms, spin-polarised, 3 steps) on 16 vCPUs, summing to 16 min.", "r²SCAN relaxation in a fixed cell (72 atoms, 3×3×3 k-mesh, 5 steps): 4 s on one H100 GPU.", "Together these used 23 vCPU-hours and 19 s of an H100.", "Its runs, timed or not, include those on the perfect crystal, but not any shared ones behind its elements' energies and its competing phases."]}}